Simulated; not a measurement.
{"formula": "Mn3O2(BO3)", "space_group": "P2/m", "property": "magnetic ordering temperature, exchange couplings and magnons", "method": {"name": "r²SCAN+U (U = 1.7 eV on Mn) fit to collinear orders' energies, with a classical Monte Carlo", "program": "The DFT code and UppASD 6.0.2", "known_error": "On oxides and fluorides with a U it was mostly too low, and came within a quarter of the measured ordering temperature for 7 of 9 in our first test but only 1 of 11 in a second, where it gave 0.1 to 2 times the measured one, and it was far too high for a ferromagnetic iodide."}, "notes": ["These values belong to the calculated collinear order, which may well not be the real one, and another order would have others.", "The couplings are from the energies of collinear orders, with the relaxed crystal held. 23 runs were made, in cells of up to 36 atoms. The k-meshes have 48 to 100 points. The order's distortion, which is averaged out of the structure, is left out of these runs too. It lowers the calculated order, so the model can understate that order's stability and its ordering temperature.", "The model leaves out anisotropy, which can hold a collinear order against a small gain.", "The Curie–Weiss temperature is much rougher than an ordering temperature, and can have the wrong sign where couplings compete.", "A coupling's neighbours are the number of such pairs that an atom of its first site has, on average.", "With a U the couplings and magnons may still be too strong. Classical spins order too low, which can hide that in the temperature.", "An element's sites are numbered as they come in the structure.", "The remaining notes are on the crystal's structure and ground state.", "In our tests on oxides of divalent Mn or Ni, the gap in r²SCAN with a U was mostly too narrow, by up to 1.8 eV.", "r²SCAN+U can choose the wrong magnetic order, or give one to a crystal that really has none."], "caution": "Some of these results are doubtful; see the notes after them.", "values": {"neel_temperature_K": null, "mean_field_temperature_K": null, "curie_weiss_temperature_K": 75, "model_keeps_the_order": false, "magnon_bandwidth_meV": null, "mean_spins_with_what_they_induce_μB": {"Mn1": 4.9, "Mn2": 4.0, "Mn3": 4.1, "Mn4": 4.9, "Mn5": 5.0}, "chief_couplings": [{"pair": "Mn1–Mn3", "distance_Å": 2.79, "neighbours": 2, "spins": "opposed", "J_meV": -27.6}, {"pair": "Mn1–Mn3", "distance_Å": 4.11, "neighbours": 4, "spins": "parallel", "J_meV": 47.8}, {"pair": "Mn1–Mn1", "distance_Å": 3.03, "neighbours": 2, "spins": "opposed", "J_meV": -21.1}, {"pair": "Mn2–Mn2", "distance_Å": 3.03, "neighbours": 2, "spins": "opposed", "J_meV": -11.8}, {"pair": "Mn3–Mn3", "distance_Å": 3.03, "neighbours": 2, "spins": "opposed", "J_meV": -15.3}, {"pair": "Mn4–Mn4", "distance_Å": 3.03, "neighbours": 2, "spins": "opposed", "J_meV": -8.6}, {"pair": "Mn5–Mn5", "distance_Å": 3.03, "neighbours": 2, "spins": "opposed", "J_meV": -10.7}, {"pair": "Mn2–Mn4", "distance_Å": 3.17, "neighbours": 4, "spins": "half opposed", "J_meV": 2.5}, {"pair": "Mn3–Mn5", "distance_Å": 3.25, "neighbours": 4, "spins": "half opposed", "J_meV": 1.4}, {"pair": "Mn1–Mn5", "distance_Å": 3.3, "neighbours": 4, "spins": "half opposed", "J_meV": 8.5}, {"pair": "Mn1–Mn5", "distance_Å": 5.07, "neighbours": 4, "spins": "half opposed", "J_meV": -9.4}, {"pair": "Mn2–Mn5", "distance_Å": 3.44, "neighbours": 4, "spins": "half opposed", "J_meV": 1.9}, {"pair": "Mn4–Mn5", "distance_Å": 3.53, "neighbours": 2, "spins": "opposed", "J_meV": -22.6}, {"pair": "Mn4–Mn5", "distance_Å": 4.7, "neighbours": 2, "spins": "opposed", "J_meV": 18.8}]}, "structure": {"cell": {"a": 5.571, "b": 3.028, "c": 11.077, "beta": 96.07}, "sites": [["Mn", "1a", 0, 0, 0], ["Mn", "1c", 0, 0, 0.5], ["Mn", "1d", 0.5, 0, 0], ["Mn", "1h", 0.5, 0.5, 0.5], ["Mn", "2n", 0.2118, 0.5, 0.769], ["B", "2m", 0.2946, 0, 0.259], ["O", "2m", 0.0668, 0, 0.1935], ["O", "2m", 0.3125, 0, 0.3835], ["O", "2m", 0.4991, 0, 0.8006], ["O", "2n", 0.1699, 0.5, 0.5842], ["O", "2n", 0.2589, 0.5, 0.9744]], "relaxed_in": "r²SCAN+U (U = 1.7 eV on Mn)", "starting_structure": "a guess, made by putting other elements into another crystal's structure, and relaxing or resizing it with learned potentials"}, "ground_state": {"method": "r²SCAN+U", "program": "dft", "energy_above_hull_meV_per_atom": 1, "magnetic_order": "antiferromagnetic"}, "notes_on_the_results": {"notes": ["They are fitted to E = −Σ J e·e over pairs of unit vectors, so a positive J favours parallel spins. There are 16 couplings, out to 5.2 Å, which take in those of longer bonds. Of the couplings, 2 are too small to tell from none, and taken as none. The model lacks a coupling between spins two steps apart along a row of neighbours, at 6.1 Å, which no order in a merely doubled cell can show. The fit misses the energies by 0.72 meV per spin, where those energies span 97 meV per spin.", "All of one atom's couplings add up to: Mn1 +288, Mn2 +23.6, Mn3 +277, Mn4 +24.8, Mn5 +25.2 meV. In such a sum each counts as positive where it favours this order. In the model, parallel spins lie 44 meV per spin above this order, with the structure held.", "Cooled in UppASD, the model ends in a spiral or canted state, 13 meV per spin below this order. That gain is 18.5% of the cooled state's energy. In that state the Mn4–Mn5 pairs at 4.70 Å that are opposed in this order have a mean cosine of +1.00, and the Mn1–Mn5 pairs at 5.07 Å that are opposed in this order have a mean cosine of 0.00.", "In a classical Monte Carlo (UppASD) the cooled state orders at 544 K, against 1090 K in mean field. Since that state isn't the collinear order that was calculated, neither of its temperatures is given as a value. In one direction its order has next to no stiffness, since its layers or chains are hardly coupled or since couplings cancel, and a lone layer or chain of such spins never quite orders. So the Monte Carlo's figure is only an estimate: the temperature at which the order spreads across the finite sample that was simulated, or across one of its layers. Whether and where the real crystal orders would depend on its anisotropy and on quantum fluctuations, which are left out.", "With the same couplings, quantum spins that all had one S would have mean-field and Curie–Weiss temperatures (S + 1)/S times as large as these classical ones. But the model's moments differ in size, and if the real spins do too, no such factor holds.", "The remaining notes are on the crystal's structure and ground state.", "In its magnetic order, a distortion shifts atoms by up to 0.06 Å, which is averaged out in the structure that is given."]}, "run_times": {"this_property": ["r²SCAN+U single point, 23 runs (spin-polarised): from 9 s (18 atoms, 100 k-points) to 99 s (36 atoms, 48 k-points) on 16 vCPUs, summing to 12 min.", "UppASD, classical Heisenberg Monte Carlo temperature scan with the model's ground state (12 spins and 72 couplings per cell, supercells of some thousands of spins): 42 s on 16 vCPUs (Intel Xeon).", "Together these used 3.5 vCPU-hours."]}}